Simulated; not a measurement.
{"formula": "Mg3NF3", "space_group": "Pm-3m", "property": "relaxed structure and formation energy", "method": {"name": "r²SCAN", "program": "dft", "known_error": "On oxides and halides in our tests, it missed measured formation enthalpies by 0.07 eV per atom and volumes by 1% on average. Its competing phases and elements may have used any of our builds. Put on one zero, their energies agreed within 0.13 meV per atom in nine of ten, but about one magnetic run in fifty ended in another state."}, "notes": ["A learned potential took the relaxation's first steps, and DFT finished it. No distortion of lower symmetry was looked for, except any that an order of spins or orbitals brings, so the crystal may be unstable against one.", "The hull is built from a list of measured and predicted phases of these elements, in the same method. Most of those were relaxed by a learned potential and then loosely by DFT, which in a few left the potential's cell as it was.", "The formation energy is relative to hcp Mg, N₂ molecules and F₂ molecules.", "Our list of phases has no other structure of this formula, so none was compared.", "The gap in r²SCAN is typically 20 to 30% too narrow, by our tests."], "structure": {"cell": {"a": 4.205}, "sites": [["Mg", "3c", 0, 0.5, 0.5], ["N", "1b", 0.5, 0.5, 0.5], ["F", "3d", 0.5, 0, 0]], "relaxed_in": "r²SCAN", "before_relaxation": {"source": "a measured one from the Crystallography Open Database", "space_group": "Pm-3m", "cell": {"a": 4.216}, "sites": [["Mg", "3c", 0, 0.5, 0.5], ["N", "1b", 0.5, 0.5, 0.5], ["F", "3d", 0.5, 0, 0]]}}, "values": {"formation_energy_eV_per_atom": -2.814, "energy_above_hull_meV_per_atom": 0, "cohesive_energy_eV_per_atom": 4.61, "band_gap_eV": 4.47, "gap_is_direct": true, "least_direct_gap_eV": 4.47, "density_g_per_cm3": 3.21, "volume_Å3_per_atom": 10.63, "magnetic_order": "none", "dimensions_of_bonding": 3, "is_polar": false, "nearest_neighbours_Å": {"Mg–F": 2.1, "Mg–N": 2.1}, "neighbours": {"Mg": "2 N at 2.10 Å and 4 F at 2.10 Å [MgN₂F₄ octahedron]", "N": "6 Mg at 2.10 Å", "F": "4 Mg at 2.10 Å"}, "shortest_distances_of_other_pairs_Å": {"Mg–Mg": 2.97}, "lowest_mixture_of_other_formulas": [{"formula": "Mg2NF", "space_group": "I4_1/amd", "share_of_atoms": 0.571, "formation_energy_eV_per_atom": -2.022, "structure_is_from": "the Materials Project"}, {"formula": "MgF2", "space_group": "P4_2/mnm", "share_of_atoms": 0.429, "formation_energy_eV_per_atom": -3.835, "structure_is_from": "the Materials Project"}], "energy_above_that_mixture_meV_per_atom": -15}, "measured": ["Measured at an unlisted temperature: a = 4.216 Å (Andersson, Journal of Solid State Chemistry 1, 306, 1970; COD 1528307). The relaxed volume is 0.8% smaller.", "Measured: density 3.18 g/cm³ (cubic, X-ray density, powder X-ray diffraction).", "Measured: volume 10.71 Å³/atom (diffraction)."], "notes_on_the_results": {"notes": ["Through its 2 N and 4 F, Mg shares edges with 8 Mg, and corners with 6 Mg (Mg–N/F–Mg 180°).", "The relaxed crystal is itself among the listed phases, one from the Materials Project, and the Materials Project or the COD lists a sample in its space group.", "No moments survive from a start with parallel spins.", "The band gap is direct, at Γ."]}, "run_times": {"relaxation_and_ground_state": ["r²SCAN single point, 2 runs (7 atoms): 5 s (128 k-points, spin-polarised) and 5 s (500 k-points) on 4 vCPUs (AMD EPYC).", "r²SCAN relaxation (7 atoms, 128 k-points, 5 steps): 6 s on 4 vCPUs (AMD EPYC).", "r²SCAN single point with band energies, 2 runs (7 atoms, 128 k-points): 4 s (bands at 2 k-points) and 5 s (bands at 48 k-points) on 4 vCPUs (AMD EPYC).", "Together these used 1.7 vCPU-minutes."]}}